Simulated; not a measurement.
{"formula": "Y2RhSe", "space_group": "Cmcm", "property": "electric field gradients and quadrupole couplings", "method": {"name": "r²SCAN", "program": "dft", "known_error": "In our tests on 74 crystals, 83 quadrupole couplings of various elements lay typically 10% from the measured ones, and within 25% four times in five, though small ones can be far off."}, "notes": ["The gradients are for atoms at rest. Vzz is the tensor's principal value of largest size. A site's number counts its element's sites in the structure's order."], "caution": "Some of these results are doubtful; see the notes after them.", "structure": {"cell": {"a": 3.927, "b": 22.395, "c": 4.173}, "sites": [["Y", "4c", 0, 0.0613, 0.25], ["Y", "4c", 0, 0.3292, 0.25], ["Rh", "4c", 0, 0.4551, 0.25], ["Se", "4c", 0, 0.1936, 0.25]], "relaxed_in": "r²SCAN", "starting_structure": "a calculated one from the Alexandria database"}, "values": {"sites": {"Y1": {"Vzz_1e21_V_per_m2": 4.95, "asymmetry": 0.24}, "Y2": {"Vzz_1e21_V_per_m2": -2.61, "asymmetry": 0.41}, "Rh": {"Vzz_1e21_V_per_m2": 2.97, "asymmetry": 0.27, "Vzz_axis": "along a"}, "Se": {"Vzz_1e21_V_per_m2": 2.6, "asymmetry": 0.58}}}, "ground_state": {"method": "r²SCAN", "program": "dft", "energy_above_hull_meV_per_atom": 24, "magnetic_order": "none"}, "notes_on_the_results": {"notes": ["By Löwdin's projections, Rh's d orbitals hold 8.48 electrons, and dxy + dx²−y² − (dxz + dyz)/2 − dz² is −0.05, with z along the axis of Vzz. These counts move charge from anions to cations, so they compare only between sites with like neighbours, and to about 0.03 electron. A positive imbalance makes Vzz more positive, but uneven p orbitals, which aren't counted, often outweigh it.", "At Y1, Y2 and Se, a coarser mesh of k-points may change the gradient by up to a quarter, or by 0.04 × 10²¹ V/m² where it is small."]}, "run_times": {"this_property": ["r²SCAN single point with electric field gradients, 2 runs (8 atoms): 14 s (1,404 k-points) and 18 s (2,340 k-points) on 16 vCPUs (AMD EPYC).", "r²SCAN single point (8 atoms, 560 k-points): 27 s on 4 vCPUs (AMD EPYC).", "Together these used 10 vCPU-minutes."]}}